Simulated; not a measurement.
{"formula": "CaAl2O4", "space_group": "P6_3", "property": "Pockels effect", "method": {"name": "r²SCAN perturbation theory for χ⁽²⁾, the Raman tensors, the Born charges and the vibrations at Γ, in a clamped cell at 0 K and at low optical frequency", "program": "The DFT code, with our own scripts for combining those by Veithen, Gonze and Ghosez's formula", "known_error": "In our tests on ten bulk crystals with gaps over 1.5 eV in r²SCAN, a main entry was typically 16% from the measured one and 0.6 to 1.3 times it, but three or four times off against films of AlN and GaN, and other entries were rougher."}, "notes": ["r is in Voigt's notation, with x along a and z along c. Symmetry gives the entries that aren't listed, and all change sign in the inverted crystal.", "Each largest value is over all polarisations of the light and directions of the field. The field's sense, which isn't given, is the one that makes r positive, and its parts' signs follow that.", "A field E changes the refractive index n by −n³rE/2.", "The remaining notes are on the crystal's structure and ground state.", "A real form can lie above another if it is made at high pressure or temperature. DFT can also misrank two forms, as r²SCAN puts rutile above anatase, and hcp Co above bcc.", "The gap in r²SCAN is typically 20 to 30% too narrow, by our tests."], "caution": "The crystal's structure or ground state is in some doubt; see the notes after the results.", "structure": {"cell": {"a": 8.745, "c": 8.094}, "sites": [["Ca", "2a", 0, 0, 0], ["Ca", "2b", "1/3", "2/3", 0.0031], ["Ca", "2b", "1/3", "2/3", 0.5708], ["Al", "6c", 0.0207, 0.3392, 0.705], ["Al", "6c", 0.0278, 0.3419, 0.3118], ["O", "6c", 0.0984, 0.553, 0.787], ["O", "6c", 0.111, 0.2244, 0.8033], ["O", "6c", 0.1216, 0.3837, 0.5092], ["O", "6c", 0.2081, 0.7909, 0.1768]], "relaxed_in": "r²SCAN", "starting_structure": "a calculated one from the Materials Project"}, "values": {"largest_r_pm_per_V": 1.0, "largest_n3r_pm_per_V": 4.54, "largest_n3r_over_the_permittivity_along_the_field_pm_per_V": 0.54, "of_the_largest_r": {"light_polarised": "at θ = 19° from z, at any φ", "field": "at θ = 23° from z and at the light's φ minus 36°", "electrons_part_pm_per_V": 0.16, "ions_part_pm_per_V": 0.84, "clamped_permittivity_along_the_field": 8.44, "vibrations_that_give_most": [{"frequency_cm-1": 168, "part_pm_per_V": 0.79, "kinetic_energy": "65% on Ca and 27% on O"}, {"frequency_cm-1": 451, "part_pm_per_V": 0.2, "kinetic_energy": "65% on O and 34% on Al"}]}, "of_the_largest_n3r_over_the_permittivity": {"light_polarised": "along c", "field": "along c", "refractive_index": 1.656, "r_pm_per_V": 0.99, "electrons_part_pm_per_V": 0.2, "ions_part_pm_per_V": 0.79, "clamped_permittivity_along_the_field": 8.28, "vibrations_that_give_most": [{"frequency_cm-1": 168, "part_pm_per_V": 0.92, "kinetic_energy": "65% on Ca and 27% on O"}, {"frequency_cm-1": 451, "part_pm_per_V": 0.22, "kinetic_energy": "65% on O and 34% on Al"}]}, "r_pm_per_V": {"r33": -0.99, "r51": -0.52, "r41": -0.37, "r13": -0.28}, "electrons_parts_pm_per_V": {"r33": -0.2, "r51": 0.0, "r41": 0.0, "r13": 0.0}, "ions_parts_pm_per_V": {"r33": -0.79, "r51": -0.52, "r41": -0.37, "r13": -0.28}, "refractive_indices_for_light_polarised": {"across c": 1.671, "along c": 1.656}}, "measured": ["Measured on CaAl2O4 (P21/c): refractive index 1.643 (at 589 nm).", "Measured on CaAl2O4 (P21/c): refractive index 1.643 (at 589 nm, single value)."], "ground_state": {"method": "r²SCAN", "program": "dft", "energy_above_hull_meV_per_atom": 20, "magnetic_order": "none"}, "notes_on_the_results": {"notes": ["The electrons' response keeps r²SCAN's own gap, which is about 5.0 eV on its k-mesh, though a mesh can miss the band edges. The cell is clamped, as above its acoustic resonances, so the part that a piezoelectric strain adds is left out.", "The product n³r is largest for about the same light and field as r.", "The remaining notes are on the crystal's structure and ground state.", "The crystal lies 20 meV per atom above another structure of this formula, one from the Materials Project in space group P2_1/m."]}, "run_times": {"this_property": ["r²SCAN DFPT Raman tensors and χ⁽²⁾ with their ground state (42 atoms, 2×2×2 k-mesh, 3×3×3 k-mesh for the density and further k-points of its own for the field's response): 2.5 min on 16 vCPUs (AMD EPYC).", "r²SCAN DFPT Γ-point phonons, permittivity and Born charges with their ground state (42 atoms, 3×3×3 k-mesh, further k-points of its own for the field's response): 2.8 min on 16 vCPUs (AMD EPYC).", "Together these used 85 vCPU-minutes."]}}